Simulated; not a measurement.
{"material": "amorphous SiO₂/largely crystalline HfO₂ with an oxide layer of Nb, at 3.6×10¹⁴ cations/cm²", "family": "thinner and thicker dipole layers between amorphous silica and largely crystalline hafnia", "design": {"dopant": "Nb", "codopant": null, "share": 50, "cations": 4}, "added_cations_1e14_per_cm2": {"Nb": 3.63}, "method": "Learned potentials made this structure. NEP89 quenched the two films, and PET-MAD relaxed them, and then, with every mass set to 25 u, melted the middle of the stack at 5000 K, held it at 3200 K for 4.5 ps, cooled it to 1400 K in 9 ps and then to 100 K, and relaxed it. r²SCAN at 500 eV (PAW, Γ point, dipole correction) then relaxed it for up to 12 steps, towards 0.12 eV/Å. Atoms tagged 0 stayed where the potentials put them, and those tagged 2 moved as one body. The undoped stacks' and crystalline oxides' values were calculated beforehand in the DFT code, with the same PAW files. A threshold shift is the vacuum step of a blank, which is the same stack with a layer of HfO₂, less this stack's. The blank's layer has as many cations as this one. What HSE06 adds to the blank is taken from a blank with eight. No cell was tested for whether bonds still join the silica to the hafnia.", "check_against_measurements": "At this dose the method failed its check. With La, Al and Y, mean shifts from the blank were 0.165 V off, where predicting no shift gives 0.166, though the three came out in the measured order. From the stack with no layer, which wasn't the check's zero, they were 0.05 V off. The measured values were interpolated or scaled from other doses, and the other elements and quantities are unchecked at this one. No measured shift was compared for Nb.", "limits": "There is no silicon channel, gate metal or fixed charge, and the layer was put at the interface by hand. The potentials have no explicit long-range electrostatics. PET-MAD's energies favour large dipoles more than r²SCAN's do, so it probably exaggerates differences between layers. The slab's free faces can set its gap. The melt's height is fixed by an assumed volume for each oxide, which the added thickness mostly repeats.", "note": "This is one small glass. Its step scatters from glass to glass by 0.6 to 1.2 V, depending on the layer, so only the mean of many is a prediction. A state's shares are as the DFT code divides it among the atoms, and another division would give other shares.", "zero_of_the_shifts": "The blank only adds HfO₂ to HfO₂, which should shift nothing, yet its vacuum step lies 0.21 ± 0.05 V from that of the stack with no layer, for an unknown cause. So the zero of these shifts is unsure by about that much, and those from the blank were mostly more negative than the measured ones.", "threshold_shift_of_all_cells_V": {"mean": -0.245, "standard_error": 0.067, "cells": 128, "mean_from_the_stack_with_no_layer": -0.032}, "r2SCAN": {"vacuum_step_hafnia_less_silica_eV": -1.605, "slab_gap_eV": 3.684, "highest_filled_state_shares": {"O": 0.94, "Si": 0.01, "Hf": 0.04, "Nb": 0.01}, "lowest_empty_state_shares": {"O": 0.33, "Si": 0.0, "Hf": 0.09, "Nb": 0.57}, "threshold_shift_V": 0.376, "largest_force_left_eV_per_angstrom": 0.09, "dopants": {"Nb": {"effective_coordination_number": 4.57, "oxygen_bond_angstrom": 1.902, "share_of_its_oxygens_on_Si": 0.17, "share_of_its_oxygens_on_Hf": 0.78}}, "Si_O_Si_bridges": 44, "oxygens_on_one_Si": 8, "O_O_bonds": 0}, "structure_from_the_learned_potentials": {"cell_angstrom": [10.5, 10.5, 28.0], "elements": "O Si Si O O O Si O O O O Si O Si Si O Si Si O O O Si Si O O O O O O O O O Si O O O Si Si O O O Si O O O O Si O Si O Si O O O O Si O O Si Si O O Si Si O O Si O Si O O O Hf O O Hf O O Hf O O O Hf Hf Hf O O Hf O O Hf O O Hf O O O Hf O O O O O O Hf Hf O O O O O O O O O O O Hf Hf O O O O O O Hf Hf O O Hf O O Hf Hf Hf O O O O Hf O Hf Hf Hf O O Nb O O O O Nb Nb O O O Nb O", "tags": "11011110011110101111101110110111100101000000001100000110011111001001000012212211222112212211122211111112211121121222122111212212221122222111122111111111111111", "positions_angstrom": [[1.056, 2.398, 9.672], [1.796, 8.051, 9.19], [0.545, 3.571, 8.697], [2.28, 0.719, 14.295], [10.144, 4.579, 9.633], [7.14, 1.791, 15.26], [4.922, 0.788, 11.973], [4.433, 6.752, 5.11], [5.133, 9.379, 5.606], [7.323, 9.759, 9.615], [4.855, 5.47, 9.35], [8.79, 4.197, 10.498], [0.299, 6.282, 19.159], [8.955, 9.348, 6.746], [5.174, 6.626, 12.057], [5.259, 4.156, 5.166], [0.352, 7.764, 11.682], [8.183, 6.812, 11.133], [1.082, 1.461, 12.07], [5.264, 0.914, 10.383], [9.314, 2.812, 11.201], [8.358, 6.497, 8.0], [3.045, 8.858, 11.483], [6.324, 0.826, 12.816], [2.146, 3.399, 13.534], [4.256, 7.725, 7.547], [8.596, 6.792, 9.565], [8.573, 5.314, 11.658], [6.817, 6.023, 7.924], [4.816, 5.07, 12.22], [6.584, 7.035, 11.307], [9.224, 7.856, 11.888], [6.254, 0.479, 9.176], [9.848, 2.943, 7.722], [9.446, 10.3, 7.96], [3.842, 7.438, 11.537], [4.066, 5.213, 5.544], [2.244, 1.84, 13.147], [5.896, 3.523, 7.576], [5.955, 1.586, 5.65], [10.474, 4.151, 5.433], [6.244, 3.152, 6.03], [1.408, 8.662, 7.783], [2.59, 8.597, 5.543], [10.284, 9.016, 5.821], [8.441, 7.936, 7.32], [6.519, 0.534, 14.446], [9.773, 0.466, 10.392], [6.064, 0.06, 6.264], [7.864, 3.404, 5.844], [1.165, 8.214, 6.25], [2.559, 4.74, 5.096], [1.379, 4.453, 7.599], [7.559, 1.484, 8.947], [3.879, 1.975, 12.504], [1.242, 4.994, 6.048], [0.971, 6.608, 6.079], [2.497, 6.592, 9.083], [0.065, 1.807, 10.875], [8.627, 0.251, 9.271], [3.996, 9.963, 12.161], [7.34, 4.185, 9.674], [9.262, 3.897, 6.508], [3.867, 6.323, 8.337], [2.796, 9.118, 9.897], [5.434, 0.229, 7.764], [4.122, 8.143, 5.949], [0.508, 7.701, 10.078], [6.134, 4.733, 8.637], [9.126, 5.378, 7.15], [7.634, 10.082, 6.107], [3.843, 5.244, 7.143], [3.579, 2.293, 17.177], [5.548, 7.702, 21.087], [5.546, 10.425, 20.894], [2.106, 4.923, 18.793], [9.047, 7.701, 21.086], [7.299, 5.215, 22.848], [0.396, 7.576, 17.49], [3.901, 3.83, 18.566], [9.05, 10.425, 20.894], [0.296, 2.775, 22.898], [9.047, 3.922, 22.475], [8.908, 5.253, 18.68], [7.533, 2.316, 17.152], [3.796, 5.216, 22.849], [9.045, 2.451, 21.086], [3.328, 9.847, 15.336], [3.796, 8.024, 22.901], [7.297, 2.774, 22.904], [9.227, 10.317, 18.736], [3.708, 1.167, 19.312], [4.097, 2.808, 15.43], [9.048, 9.172, 22.477], [0.298, 8.024, 22.9], [0.298, 10.466, 22.851], [5.81, 4.738, 14.768], [3.745, 7.567, 17.681], [5.632, 1.834, 17.601], [5.231, 6.122, 17.201], [7.234, 6.255, 19.323], [3.979, 9.046, 19.005], [9.24, 1.226, 17.287], [0.296, 5.216, 22.849], [2.048, 3.922, 22.475], [4.098, 3.957, 13.791], [3.8, 6.264, 19.324], [7.356, 7.001, 15.436], [7.297, 10.464, 22.851], [2.128, 8.863, 17.047], [9.608, 9.191, 16.788], [9.049, 5.175, 20.891], [9.297, 3.718, 17.132], [2.048, 10.424, 20.894], [5.548, 5.176, 20.893], [5.548, 2.451, 21.088], [7.408, 0.965, 19.167], [5.548, 3.922, 22.476], [7.297, 6.587, 21.375], [7.181, 3.939, 18.349], [4.567, 8.157, 15.951], [0.393, 9.092, 18.943], [2.048, 2.45, 21.086], [0.236, 1.126, 19.266], [3.797, 2.775, 22.901], [3.797, 1.335, 21.377], [5.57, 5.03, 18.832], [7.298, 8.024, 22.902], [2.046, 5.176, 20.892], [2.047, 9.172, 22.476], [3.336, 5.636, 14.688], [2.471, 8.247, 14.329], [0.296, 6.586, 21.374], [5.548, 9.172, 22.477], [0.296, 1.336, 21.376], [2.047, 7.702, 21.084], [3.797, 10.466, 22.852], [7.491, 9.753, 14.916], [1.775, 3.638, 17.163], [2.197, 10.256, 18.665], [8.966, 6.847, 17.458], [7.296, 1.336, 21.377], [3.797, 6.587, 21.375], [5.425, 0.119, 18.7], [1.495, 8.893, 12.065], [0.884, 6.496, 12.586], [0.269, 2.586, 17.774], [5.394, 7.29, 13.536], [0.406, 6.815, 15.511], [1.694, 1.221, 17.29], [0.316, 3.759, 19.215], [1.734, 6.623, 14.291], [7.916, 8.561, 16.327], [7.019, 9.296, 17.792], [2.136, 6.369, 17.407], [5.037, 0.067, 14.786], [5.567, 6.472, 15.209], [3.886, 0.17, 17.125]]}, "structure_after_r2SCAN": {"cell_angstrom": [10.5, 10.5, 28.0], "elements": "O Si Si O O O Si O O O O Si O Si Si O Si Si O O O Si Si O O O O O O O O O Si O O O Si Si O O O Si O O O O Si O Si O Si O O O O Si O O Si Si O O Si Si O O Si O Si O O O Hf O O Hf O O Hf O O O Hf Hf Hf O O Hf O O Hf O O Hf O O O Hf O O O O O O Hf Hf O O O O O O O O O O O Hf Hf O O O O O O Hf Hf O O Hf O O Hf Hf Hf O O O O Hf O Hf Hf Hf O O Nb O O O O Nb Nb O O O Nb O", "tags": "11011110011110101111101110110111100101000000001100000110011111001001000012212211222112212211122211111112211121121222122111212212221122222111122111111111111111", "positions_angstrom": [[1.046, 2.407, 9.682], [1.8, 8.062, 9.198], [0.545, 3.571, 8.697], [2.185, 0.859, 14.349], [10.142, 4.593, 9.625], [6.966, 1.935, 15.428], [4.88, 0.885, 12.013], [4.433, 6.752, 5.11], [5.133, 9.379, 5.606], [7.307, 9.783, 9.621], [4.854, 5.468, 9.348], [8.786, 4.235, 10.5], [0.133, 6.49, 19.325], [8.955, 9.348, 6.746], [5.154, 6.728, 12.161], [5.259, 4.156, 5.166], [0.318, 7.849, 11.701], [8.16, 6.856, 11.14], [1.046, 1.506, 12.082], [5.292, 0.974, 10.424], [9.296, 2.847, 11.206], [8.358, 6.497, 8.0], [3.022, 8.933, 11.497], [6.237, 0.94, 12.932], [2.055, 3.494, 13.533], [4.256, 7.725, 7.547], [8.568, 6.811, 9.571], [8.575, 5.36, 11.656], [6.817, 6.023, 7.924], [4.757, 5.182, 12.35], [6.567, 7.076, 11.385], [9.184, 7.941, 11.862], [6.242, 0.505, 9.185], [9.848, 2.943, 7.722], [9.446, 10.3, 7.96], [3.832, 7.528, 11.601], [4.066, 5.213, 5.544], [2.186, 1.935, 13.158], [5.896, 3.523, 7.576], [5.955, 1.586, 5.65], [10.474, 4.151, 5.433], [6.244, 3.152, 6.03], [1.408, 8.662, 7.783], [2.59, 8.597, 5.543], [10.284, 9.016, 5.821], [8.441, 7.936, 7.32], [6.383, 0.684, 14.573], [9.747, 0.497, 10.388], [6.064, 0.06, 6.264], [7.864, 3.404, 5.844], [1.165, 8.214, 6.25], [2.559, 4.74, 5.096], [1.379, 4.453, 7.599], [7.549, 1.5, 8.922], [3.818, 2.061, 12.538], [1.242, 4.994, 6.048], [0.971, 6.608, 6.079], [2.504, 6.604, 9.093], [0.038, 1.835, 10.878], [8.612, 0.267, 9.257], [3.951, 10.061, 12.165], [7.333, 4.2, 9.688], [9.262, 3.897, 6.508], [3.867, 6.323, 8.337], [2.788, 9.142, 9.901], [5.434, 0.229, 7.764], [4.122, 8.143, 5.949], [0.523, 7.704, 10.109], [6.134, 4.733, 8.637], [9.126, 5.378, 7.15], [7.634, 10.082, 6.107], [3.843, 5.244, 7.143], [3.408, 2.518, 17.341], [5.375, 7.911, 21.264], [5.374, 10.634, 21.07], [1.938, 5.141, 18.968], [8.874, 7.91, 21.262], [7.126, 5.424, 23.025], [0.23, 7.795, 17.658], [3.732, 4.051, 18.743], [8.877, 10.634, 21.071], [0.124, 2.984, 23.075], [8.874, 4.132, 22.652], [8.724, 5.469, 18.843], [7.359, 2.519, 17.314], [3.624, 5.425, 23.025], [8.872, 2.66, 21.262], [3.18, 10.039, 15.48], [3.624, 8.233, 23.077], [7.124, 2.983, 23.08], [9.08, 10.54, 18.905], [3.527, 1.378, 19.479], [3.894, 3.007, 15.577], [8.876, 9.381, 22.654], [0.125, 8.233, 23.077], [0.125, 10.675, 23.028], [5.636, 4.902, 14.929], [3.574, 7.773, 17.831], [5.455, 2.067, 17.783], [5.027, 6.312, 17.353], [7.06, 6.472, 19.494], [3.82, 9.267, 19.144], [9.086, 1.45, 17.461], [0.123, 5.425, 23.025], [1.875, 4.131, 22.652], [3.948, 4.118, 13.908], [3.625, 6.494, 19.494], [7.142, 7.174, 15.687], [7.124, 10.674, 23.028], [1.964, 9.08, 17.211], [9.408, 9.413, 17.019], [8.876, 5.384, 21.068], [9.127, 3.942, 17.33], [1.875, 10.633, 21.07], [5.375, 5.385, 21.069], [5.375, 2.66, 21.265], [7.246, 1.164, 19.315], [5.375, 4.131, 22.652], [7.124, 6.796, 21.552], [6.99, 4.167, 18.481], [4.354, 8.318, 16.06], [0.244, 9.312, 19.127], [1.875, 2.659, 21.262], [0.068, 1.348, 19.443], [3.625, 2.984, 23.078], [3.624, 1.544, 21.553], [5.392, 5.252, 19.002], [7.125, 8.232, 23.079], [1.874, 5.384, 21.069], [1.875, 9.38, 22.653], [3.171, 5.818, 14.765], [2.289, 8.452, 14.449], [0.124, 6.795, 21.551], [5.375, 9.381, 22.654], [0.123, 1.545, 21.552], [1.874, 7.911, 21.261], [3.624, 10.675, 23.028], [7.358, 9.906, 15.042], [1.601, 3.865, 17.346], [2.034, 10.469, 18.83], [8.806, 7.058, 17.628], [7.124, 1.545, 21.554], [3.624, 6.796, 21.551], [5.248, 0.341, 18.859], [1.47, 8.975, 12.065], [0.78, 6.635, 12.713], [0.102, 2.802, 17.964], [5.353, 7.419, 13.634], [0.24, 7.073, 15.667], [1.519, 1.437, 17.464], [0.156, 3.962, 19.415], [1.56, 6.83, 14.435], [7.728, 8.761, 16.496], [6.753, 9.498, 17.898], [1.968, 6.578, 17.568], [4.895, 0.219, 14.898], [5.372, 6.636, 15.344], [3.726, 0.4, 17.262]]}, "run_times": ["melt and quench of 2 cells with the learned potential PET-MAD, 64 runs (158 atoms): 1,985 to 5,702 s each on 4 vCPUs (AMD EPYC, Intel Xeon).", "r²SCAN relaxation, 128 runs (158 atoms): 85 to 743 s each on 16 vCPUs (AMD EPYC, Intel Xeon).", "HSE06 single point, 4 runs (158 atoms): 402 to 542 s each on 16 vCPUs (AMD EPYC)."]}